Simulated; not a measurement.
{"formula": "CsMnZrF7", "space_group": "Cmcm", "property": "magnetic ground state among collinear orders", "method": {"name": "r²SCAN+U (U = 1.7 eV on Mn)", "program": "dft", "known_error": "On oxides and halides with a U in our tests, it told rightly whether a magnet has a net moment or is an antiferromagnet in 158 of 184, missed measured ordered moments by 0.3 μB on average, and gave an order to 10 of 11 that really have none. Its competing phases and elements may have used any of our builds. Put on one zero, their energies agreed within 0.13 meV per atom in nine of ten, but about one magnetic run in fifty ended in another state."}, "notes": ["The moments are spins alone, and a site's is that within a sphere whose radius is about 0.4 of its atom's shortest bond.", "In our tests on five chlorides and bromides, the gap in r²SCAN with a U was up to 1.5 eV too narrow. We have tested no fluoride, whose gap may be several eV too narrow."], "caution": "Some of these results are doubtful; see the notes after them.", "structure": {"cell": {"a": 6.652, "b": 11.301, "c": 8.406}, "sites": [["Cs", "4a", 0, 0, 0], ["Mn", "4c", 0, 0.3108, 0.25], ["Zr", "4c", 0, 0.6897, 0.25], ["F", "4c", 0, 0.507, 0.25], ["F", "8f", 0, 0.3037, 0.5075], ["F", "8g", 0.184, 0.843, 0.25], ["F", "8g", 0.1985, 0.1448, 0.25]], "relaxed_in": "r²SCAN+U (U = 1.7 eV on Mn)", "starting_structure": "a guess, made by putting other elements into another crystal's structure, and relaxing or resizing it with learned potentials"}, "values": {"magnetic_order": "antiferromagnetic", "kind_of_order_is_decided_in_this_method": false, "net_moment_μB_per_formula_unit": 0.0, "site_moments_μB": {"Mn": [4.3, -4.3]}, "list_of_orders": [{"order": "the ground state's order (spins opposed in half of the Mn–Mn pairs at 5.53 Å, half at 6.00 Å and half at 6.56 Å)", "energy_meV_per_magnetic_atom": -0.4}, {"order": "spins opposed in half of the Mn–Mn pairs at 5.53 Å, half at 6.00 Å and all at 6.56 Å", "energy_meV_per_magnetic_atom": -0.3}, {"order": "spins opposed in half of the Mn–Mn pairs at 5.53 Å, half at 6.00 Å and none at 6.56 Å", "energy_meV_per_magnetic_atom": -0.2}, {"order": "spins opposed in half of the Mn–Mn pairs at 5.53 Å, all at 6.00 Å and half at 6.56 Å", "energy_meV_per_magnetic_atom": -0.2}, {"order": "spins opposed in all of the Mn–Mn pairs at 5.53 Å, none at 6.00 Å and all at 6.56 Å", "energy_meV_per_magnetic_atom": -0.1}, {"order": "parallel spins", "energy_meV_per_magnetic_atom": 0}]}, "ground_state": {"method": "r²SCAN+U", "program": "dft", "energy_above_hull_meV_per_atom": 0}, "notes_on_the_results": {"notes": ["By their coarse meshes of k-points, the list's energies can be several meV off.", "The lowest orders that were compared lie within 1 meV per magnetic atom of each other, so in this method the crystal would order only below about 10 K, if at all, unless other pairs of spins couple more strongly.", "The magnetic order is undecided, since the lowest states are too close to rank with confidence. One of them has a net moment of 5.0 μB per formula unit, and the values are for another. Spins are opposed in half of the Mn–Mn pairs at 5.53 Å and in half at 6.00 Å. The spins form alternating (111) layers, 4.7 Å apart.", "This is the lowest state found from nine collinear starts. The list's distances and energies, per Mn, are from rougher runs with fewer k-points, on the structure relaxed from parallel spins. With the full k-points, and relaxed only where that promised a gain, this state lies 0.4 meV per Mn below parallel spins. Relaxing this order promised next to no gain, so its structure is the one to which the parallel start relaxed. The gap depends on the order: in r²SCAN+U and on the same k-points, another state, with a net moment of 5.0 μB per formula unit, has a gap that is 0.28 eV narrower. The list leaves out further states, from −0.2 up."]}}